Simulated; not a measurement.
{"material": "amorphous Sb₅₅Ge₁₀Te₂₆Se₉", "nominal_atomic_percent": {"Ge": 10.0, "Sb": 55.0, "Se": 9.0, "Te": 26.0}, "how_its_cells_were_made": "A learned potential (a NEP) cooled 6 melts of about 100 atoms (starting temperature 1200 K) at 0.7 to 2.1 K/ps, under 0.3 GPa, and another, PET-MAD, annealed them. VASP, in r²SCAN+rVV10 without spin, then relaxed each glass's atoms and volume at 0 K. The melts were cooled under a load, which was chosen to bring six trial glasses near their measured densities. So fast a quench leaves more disorder than a real glass has, and the composition may really crystallise or unmix.", "cell": "Number 6 of 6. One cell's values scatter about the glass's.", "atoms_in_the_cell": {"Ge": 10, "Sb": 56, "Se": 9, "Te": 26}, "structure": {"method": "A learned potential's quench, last relaxed in r²SCAN+rVV10 by our DFT code.", "cubic_cell_side_angstrom": 14.86, "positions_angstrom": {"Ge": [[12.58, 5.18, 4.69], [10.73, 12.41, 9.84], [4.33, 10.47, 14.81], [8.37, 9.87, 2.52], [8.32, 6.24, 0.76], [1.2, 4.57, 9.81], [5.13, 10.34, 5.2], [14.04, 12.64, 8.23], [3.49, 7.31, 8.7], [7.27, 8.38, 7.65]], "Sb": [[2.31, 1.04, 1.8], [9.15, 7.38, 3.05], [13.17, 0.49, 5.19], [0.99, 0.87, 11.98], [14.12, 7.76, 8.49], [11.67, 11.75, 5.51], [13.23, 0.82, 10.74], [9.85, 11.58, 14.37], [1.56, 0.03, 5.02], [12.62, 13.35, 3.15], [12.53, 5.46, 1.46], [9.75, 1.36, 1.54], [10.45, 1.59, 5.6], [7.15, 10.57, 0.21], [14.21, 3.02, 4.24], [10.37, 6.41, 12.39], [11.66, 13.76, 7.68], [6.23, 13.28, 1.3], [1.67, 2.77, 6.01], [10.52, 6.44, 8.07], [4.72, 7.9, 3.94], [13.28, 9.1, 3.34], [1.34, 14.17, 7.88], [6.1, 4.95, 1.47], [5.83, 1.28, 3.02], [4.93, 13.89, 9.0], [7.84, 1.37, 8.38], [5.4, 7.18, 12.73], [1.85, 13.14, 11.09], [0.29, 3.11, 1.51], [11.45, 8.07, 1.4], [7.94, 8.11, 13.73], [1.72, 5.6, 2.01], [14.71, 6.62, 14.84], [9.5, 9.97, 7.25], [9.5, 1.57, 11.97], [14.28, 11.51, 10.73], [6.55, 6.56, 5.7], [2.4, 2.12, 9.68], [1.83, 8.36, 12.42], [0.02, 6.84, 4.19], [14.2, 6.18, 11.09], [7.07, 4.53, 9.23], [6.93, 3.82, 4.01], [0.81, 9.77, 1.85], [0.61, 13.91, 0.63], [12.15, 2.5, 12.98], [4.23, 13.78, 5.23], [6.39, 2.3, 0.35], [6.43, 0.72, 10.84], [10.34, 4.63, 14.65], [0.29, 4.23, 13.33], [3.75, 1.64, 14.14], [0.56, 12.45, 3.11], [7.63, 13.31, 8.06], [2.5, 12.38, 13.93]], "Se": [[10.85, 8.11, 6.06], [8.78, 4.77, 7.17], [5.55, 9.98, 7.67], [5.03, 13.84, 13.94], [8.43, 12.67, 10.45], [2.99, 6.0, 10.82], [10.21, 1.74, 9.49], [4.87, 0.76, 7.04], [10.37, 11.21, 2.04]], "Te": [[10.3, 3.65, 3.66], [4.01, 3.37, 3.89], [0.2, 10.48, 13.94], [8.69, 14.13, 14.51], [4.81, 5.12, 7.39], [14.12, 10.71, 6.43], [8.14, 4.01, 12.26], [2.99, 4.43, 14.15], [3.56, 7.96, 0.15], [4.79, 3.01, 11.09], [9.31, 14.52, 3.88], [12.08, 13.32, 11.99], [2.92, 11.93, 6.92], [12.38, 0.91, 0.66], [2.15, 8.64, 4.96], [7.36, 7.26, 10.07], [7.69, 11.08, 4.7], [11.16, 9.83, 9.7], [12.54, 8.22, 12.82], [4.08, 11.56, 2.37], [1.27, 9.49, 9.52], [11.91, 4.59, 10.72], [4.35, 9.53, 11.54], [12.56, 4.65, 7.28], [14.5, 2.02, 8.0], [1.32, 6.0, 7.49]]}}, "density": {"method": "The volume that VASP's r²SCAN+rVV10 gave after the learned potential's quench.", "known_error": "It was about 4% under the measured density in 32 chalcogenide glasses and films.", "g_per_cm3": 5.86}, "thermal_conductivity": {"method": "Calculated by the harmonic theory of Allen and Feldman, in r²SCAN+rVV10 without spin, by our plane-wave PAW DFT code. That relaxed the cell's atoms again at its volume, to 0.003 eV/Å, and found its force constants by perturbation theory, at 300 eV and Γ. They were interpolated to 4×4×4 wavevectors. The long-ranged forces of the Born charges are left out in this cell, where the filled and empty levels at that k-point, which may be a defect's, lie within 0.5 eV, and the levels there are smeared by 0.05 eV. A mode's diffusivity sums its couplings to the others by the heat flux, and we gave that sum's delta function a Gaussian's standard deviation of 0.29 meV, which is four spacings of the lower half of the modes. The modes have Bose–Einstein statistics, and the structure is frozen at every temperature. Anharmonicity, the long free paths of sound waves, any electrons' heat and a film's interfaces are left out.", "known_error": "It usually reads low, and it failed its check on changes. For about 35 chalcogenide glasses and films at room temperature, it gave a median of about 0.75 of the measured value, and 0.6 to 1.15 for eight in ten. Most bulk selenides read about 0.7, as did Ge₂Sb₂Te₅, the best-measured film, while one laboratory's films and two Te-rich glasses mostly read high. It followed the changes among bulk Ge–Ga–Se glasses, but among like tellurides it did worse than assuming none. Other temperatures are unchecked, and many such glasses soften or crystallise below 600 K.", "at_300_k_w_per_m_k": 0.163, "along_x_y_and_z_at_300_k_w_per_m_k": [0.173, 0.163, 0.152], "by_temperature_w_per_m_k": {"100 K": 0.152, "150 K": 0.159, "200 K": 0.161, "250 K": 0.162, "300 K": 0.163, "400 K": 0.163, "500 K": 0.164, "600 K": 0.164}}, "notes_on_the_results": {"remarks": ["5 of the 6 melts showed Bragg peaks at first, and ended amorphous only when cooled again, faster."]}, "run_times": ["r²SCAN+rVV10 relaxation, perturbation theory and Allen–Feldman sums in our DFT code (101 atoms): 2,975 s on 16 vCPUs (AMD EPYC)."]}